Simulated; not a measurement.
{"formula": "Ca2Sb", "space_group": "I4/mmm", "property": "shifts of the vibrations at Γ with pressure", "method": {"name": "harmonic modes at Γ, from force constants by displacements in r²SCAN+rVV10, in cells with 1% less and more volume, with the shape and atoms relaxed", "program": "The DFT code, with our own scripts for the modes and their slopes", "known_error": "In our tests on 14 insulators without moments, half of 62 measured slopes, all under 10 cm⁻¹ per GPa, were met within 0.4, and nine in ten within 1.1."}, "notes": ["A Grüneisen parameter is −d ln ν/d ln V, and a slope is that times the frequency over the bulk modulus, both at zero pressure and 0 K.", "In our tests, two codes' Grüneisen parameters differed by up to 0.15 for lines above 170 cm⁻¹, and mostly by up to 0.4 for those from 90 to 150, and none under 90 was compared. For a line near 90 cm⁻¹ that pressure softens fast, they were −5.9 and −4.4.", "Polar modes are taken at their transverse frequencies.", "In our tests on 20 non-magnetic metals in r²SCAN, 1.5 times the k-points along each axis changed the highest line's Grüneisen parameter by 3% or less in 18, and by 10 and 14% in the other two.", "The k-points can move a metal's low modes far: in our tests a denser mesh raised one by half in one metal, and made a large imaginary one real in another.", "The values leave out spin–orbit coupling."], "caution": "The crystal's structure or ground state is in some doubt; see the notes after the results.", "values": {"highest_mode_slope_cm-1_per_GPa": 5.0, "highest_mode_gruneisen_parameter": 0.84, "least_gruneisen_parameter_of_modes_from_50_cm-1": 0.7, "modes": [{"frequency_cm-1": 76, "symmetry": "Eg", "allowed_in": "Raman", "gruneisen_parameter": 0.7, "slope_cm-1_per_GPa": 1.4, "kinetic_energy_and_motion": "Sb 90%"}, {"frequency_cm-1": 112, "symmetry": "Eu", "allowed_in": "infrared", "gruneisen_parameter": 2.8, "slope_cm-1_per_GPa": 8.2, "kinetic_energy_and_motion": "Ca 77%, Sb 23%; stretches Ca–Sb"}, {"frequency_cm-1": 123, "symmetry": "A1g", "allowed_in": "Raman", "gruneisen_parameter": 0.8, "slope_cm-1_per_GPa": 2.6, "kinetic_energy_and_motion": "Sb 95%"}, {"frequency_cm-1": 129, "symmetry": "B2u", "allowed_in": "neither Raman nor infrared", "gruneisen_parameter": 1.3, "slope_cm-1_per_GPa": 4.3, "kinetic_energy_and_motion": "Ca 100%"}, {"frequency_cm-1": 131, "symmetry": "Eg", "allowed_in": "Raman", "gruneisen_parameter": 2.5, "slope_cm-1_per_GPa": 8.5, "kinetic_energy_and_motion": "Ca 90%; stretches Ca–Sb"}, {"frequency_cm-1": 137, "symmetry": "Eu", "allowed_in": "infrared", "gruneisen_parameter": 1.2, "slope_cm-1_per_GPa": 4.2, "kinetic_energy_and_motion": "Ca 84%, Sb 16%"}, {"frequency_cm-1": 163, "symmetry": "A2u", "allowed_in": "infrared", "gruneisen_parameter": 1.6, "slope_cm-1_per_GPa": 6.6, "kinetic_energy_and_motion": "Ca 60%, Sb 40%; stretches Ca–Sb"}, {"frequency_cm-1": 179, "symmetry": "A1g", "allowed_in": "Raman", "gruneisen_parameter": 1.34, "slope_cm-1_per_GPa": 6.2, "kinetic_energy_and_motion": "Ca 95%"}, {"frequency_cm-1": 204, "symmetry": "A2u", "allowed_in": "infrared", "gruneisen_parameter": 1.28, "slope_cm-1_per_GPa": 6.8, "kinetic_energy_and_motion": "Ca 100%"}, {"frequency_cm-1": 230, "symmetry": "Eu", "allowed_in": "infrared", "gruneisen_parameter": 0.84, "slope_cm-1_per_GPa": 5.0, "kinetic_energy_and_motion": "Ca 100%"}], "bulk_modulus_GPa": 39, "percent_change_of_axes_for_1_percent_of_volume": {"a": 0.38, "c": 0.24}}, "structure": {"cell": {"a": 4.74, "c": 16.645}, "sites": [["Ca", "4c", 0, 0.5, 0], ["Ca", "4e", 0, 0, 0.1752], ["Sb", "4e", 0, 0, 0.3644]], "relaxed_in": "r²SCAN+rVV10", "starting_structure": "a calculated one from the Materials Project"}, "ground_state": {"method": "r²SCAN+rVV10", "program": "dft", "energy_above_hull_meV_per_atom": 0, "magnetic_order": "none"}, "notes_on_the_results": {"notes": ["A separate calculation of its harmonic spectrum, by frozen waves, found no imaginary mode at its own wavevectors.", "The remaining notes are on the crystal's structure and ground state.", "In r²SCAN+rVV10, a gap as narrow as this crystal's is often half the real one, or less."]}, "run_times": {"this_property": ["r²SCAN+rVV10 relaxation in a fixed cell, 5 runs (6 atoms, 243 k-points): from 4 s (1 step) to 9 s (3 steps) on 16 vCPUs (AMD EPYC), summing to 33 s.", "r²SCAN+rVV10 finite-difference Γ-point phonons with their ground state, 3 runs (6 atoms, 512 k-points): 2.2 to 2.5 min each on 16 vCPUs (AMD EPYC), summing to 7.0 min.", "Together these used 2.0 vCPU-hours."]}}